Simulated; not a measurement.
{"step": "SiO* → O* + Si*", "face": "Mo(321)", "about": "Part of a network of reactions for the thermal atomic layer deposition of Mo on itself. The slab was cut from the crystal at rev-vdW-DF2's lattice (a = 3.149 Å), and is 8.2 Å thick, with its lowest 45% of atoms held. It has narrow (110) terraces, between close-packed steps. In rev-vdW-DF2's tests of this slab with Cl, CO and an adatom, a finer k-mesh than the energies' moved an energy of adsorption by up to 0.02 eV (0.9%), a wider cell (where the site was the same) by 0.010 eV (0.5%), and more held layers by 0.007 eV (0.4%), where the percentages are of those energies' mean size.", "method": "Plane-wave PAW DFT in our DFT code. rev-vdW-DF2 made the structures and vibrations, from starts that learned potentials proposed, and r²SCAN+rVV10, optB88-vdW and RPBE are single points on those structures. optB88-vdW is close kin to rev-vdW-DF2, so their agreement shows little, and RPBE has no dispersion, so it binds large fragments too weakly. A star marks what is adsorbed. Each fragment is alone in its cell on a clean face, where a film that grows is crowded and rough. Energies are electronic, with no zero-point energy unless they say so. The slab is Mo66, with its lowest 30 atoms held, in a cell of 1.11 nm² by 22.5 Å, with a dipole correction. Its k-mesh is 2×2 shifted for structures and 3×3 for energies, which are extrapolated from a Gaussian smearing of 0.2 eV. Each energy had a search for lower electronic states. rev-vdW-DF2's also tested for a magnet, and the other methods have spin only where it found one. Wavenumbers are with the slab held still, so by the reduced mass the stretch of a bond to one of its atoms is too low, by up to about half where that atom is much the lighter. Reactants and products are each at their lowest found, and apart, from runs that aren't among those timed here. Free molecules and solids were relaxed in rev-vdW-DF2 too, in cells and meshes of their own, and each method has one cutoff for them and the slab. Atoms count as bonded within 1.22 times the sum of their covalent radii plus 0.1 Å, and hollows of different stacking aren't told apart.", "search": "The learned potential PET-MAD began 18 scans and 40 guesses with the bonds half made, and refined the lowest, which it also tried at 24 other places. Another learned potential climbed from 32 copies of the lowest tops. DFT tried 1 of the lowest paths, and a lower one may exist. Moves between sites and conformers are taken to be faster than the step. One calculator jumped between all these structures, which is the likely cause of any warning on its trajectory's energy.", "known_errors": ["Against 15 barriers of small molecules on Ru, Rh, Ir and NiAl, derived from measurements (three are those of functionals that match molecular beams, one of them RPBE), the mean absolute error was 0.41 eV (46% of the mean size) in rev-vdW-DF2, 0.50 (55%) in r²SCAN+rVV10, 0.35 (39%) in optB88-vdW and 0.16 (18%) in RPBE. On average rev-vdW-DF2 put the 7 from the gas 0.56 eV (77%) too low, the 5 splittings on the surface 0.29 eV (31%) too low and the 3 recombinations 0.28 eV (22%) too high. In rev-vdW-DF2, 29 differences between them of over 0.2 eV (0.87 on average) were 58% off, and 86% had the right sign. So rev-vdW-DF2 missed our pass mark (0.2 eV and 25%, with differences under 50% off and 85% right in sign). RPBE met it. Trends between faces are barely tested. No measured case had a halogen, a precursor or a large ligand, or was on Mo or a silicide.", "No measured case had B, Si, P, a bare cluster or a C–C scission, and the error in an energy of formation grows with each atom.", "A random 162 steps were searched again on PET-MAD alone, about three times as hard and from another seed. In rev-vdW-DF2 its top was over 0.1 eV lower (about 14% of a typical barrier) in 24, and that much higher in 11. Only 10 of the lower ones were converged saddles that lead to the products, and those were at most 0.5 eV lower.", "As a test of the program alone, VASP made r²SCAN+rVV10 single points on the same structures for 1099 steps of smaller fragments without spin. Its barriers differed from our DFT code's by a mean 0.004 eV (0.6% of their mean size), and by at most 0.03."], "outcome": "The top is a saddle that was converged on DFT's forces, with a negative curvature along its mode. DFT relaxations from its two sides gave the structures before and after it. Those could stop at 0.05 eV/Å, so either may be a shelf and no true minimum.", "top_above_the_reactants_eV": {"rev-vdW-DF2": 0.41, "r²SCAN+rVV10": 0.51, "optB88-vdW": 0.42, "RPBE": 0.4, "range": "0.11 eV, 25% of their mean size (0.10 eV without RPBE)"}, "top_above_the_free_molecule_eV": {"rev-vdW-DF2": -4.07, "r²SCAN+rVV10": -4.58, "optB88-vdW": -3.9, "RPBE": -3.48, "range": "1.10 eV, 27% of their mean size (0.68 eV without RPBE)", "signs": "agree"}, "reaction_energy_eV": {"rev-vdW-DF2": -0.45, "r²SCAN+rVV10": -0.49, "optB88-vdW": -0.43, "RPBE": -0.41, "range": "0.08 eV, 18% of their mean size (0.06 eV without RPBE)", "signs": "agree"}, "rates": {"about": "By transition-state theory, at kT/h over the highest in free energy of the top and the two sides, with no tunnelling, diffusion or count of equivalent paths. Where two fragments meet, a constant is per site, and is to be multiplied by both coverages. The adsorbate's atoms vibrate harmonically on a rigid slab, with imaginary modes and those under 50 cm⁻¹ raised to that, which understates the entropy of what is loosely bound.", "°C": [200, 300, 400], "forward": {"rev-vdW-DF2_zero_point_change_to_the_top_eV": -0.03, "rev-vdW-DF2_prefactor_over_the_top_at_300_°C_per_s": "7.4e+12", "log10_rate_constant_per_s": {"rev-vdW-DF2": [8.7, 9.5, 10.0], "r²SCAN+rVV10": [7.6, 8.6, 9.2], "optB88-vdW": [8.6, 9.4, 9.9], "RPBE": [8.8, 9.6, 10.1], "range": [1.2, 1.0, 0.9], "range_without_RPBE": [1.1, 0.9, 0.8]}}, "backward": {"rev-vdW-DF2_zero_point_change_to_the_top_eV": -0.02, "rev-vdW-DF2_prefactor_over_the_top_at_300_°C_per_s": "7.5e+12", "log10_rate_constant_per_s": {"rev-vdW-DF2": [3.9, 5.5, 6.6], "r²SCAN+rVV10": [2.3, 4.2, 5.5], "optB88-vdW": [4.0, 5.6, 6.7], "RPBE": [4.4, 5.9, 7.0], "range": [2.1, 1.7, 1.5], "range_without_RPBE": [1.7, 1.4, 1.2]}}, "from_the_gas": {"about": "Of an ideal gas that is trapped at every collision, and then either leaves or takes this step, on 15 sites a nm².", "collisions_per_site_and_s_at_10_Pa": [12000.0, 11000.0, 10000.0], "log10_chance_per_collision": {"rev-vdW-DF2": [0.0, 0.0, 0.0], "r²SCAN+rVV10": [0.0, 0.0, 0.0], "optB88-vdW": [0.0, 0.0, 0.0], "RPBE": [0.0, 0.0, 0.0], "range": [0.0, 0.0, 0.0], "range_without_RPBE": [0.0, 0.0, 0.0]}}}, "in_rev-vdW-DF2": {"apart": {"SiO*": "O to 2 Mo; Si to 6 Mo", "O*": "O to 3 Mo", "Si*": "Si to 6 Mo"}, "along_the_path": {"before": {"eV_against_the_top_on_the_structures_mesh": -0.41, "parting_O1–Si2_Å": 1.74, "bonded": "O to 2 Mo; Si to 6 Mo"}, "top": {"eV_against_the_top_on_the_structures_mesh": 0.0, "parting_O1–Si2_Å": 2.39, "bonded": "O to 2 Mo; Si to 6 Mo"}, "after": {"eV_against_the_top_on_the_structures_mesh": -0.11, "parting_O1–Si2_Å": 2.98, "bonded": "O to 2 Mo; Si to 5 Mo"}}, "at_the_top": {"bonds_to_the_slab_Å": {"O1–Mo(s)": [1.93, 2.04], "Si2–Mo(s)": [2.48, 2.48, 2.76, 2.78, 2.89, 3.18]}, "bader_charge_e": -1.13, "bader_charges_e": {"O1": -1.05, "Si2": -0.08}, "work_function_eV": {"clean": 4.45, "with_it": 4.7}, "d_band_centre_of_the_bonded_atoms_when_clean_eV": -0.2, "largest_move_of_a_slab_atom_Å": 0.15, "wavenumbers_cm-1": "175i 148 229 278 290 545", "structure_Å": "O1 0.00 0.00 1.49; Si2 1.86 1.22 0.62; Mo(s) -1.23 0.63 0.14; Mo(s) 0.75 -1.28 0.09; Mo(s) 0.70 1.43 -1.56; Mo(s) 2.76 -0.47 -1.37; Mo(s) 3.79 1.99 -0.74; Mo(s) 1.70 3.80 -0.68"}}, "notes": ["No barrier was sought between the gas and its adsorbed state."], "run_times": ["a search for a fragment's poses with the learned potential PET-MAD (68 atoms): 220 s on 16 vCPUs (AMD EPYC).", "a search for a step's saddles with the learned potential PET-MAD (68 atoms): 379 s on 16 vCPUs (AMD EPYC).", "rev-vdW-DF2 search for a saddle and its ends in our DFT code, with the learned potential PET-MAD choosing the steps (68 atoms): 929 s on 16 vCPUs (Intel Xeon).", "rev-vdW-DF2 relaxation of a slab in our DFT code (66 atoms): 29 s on 16 vCPUs (AMD EPYC).", "rev-vdW-DF2 single point on a slab in our DFT code, with a search for lower electronic states, 3 runs (66 to 68 atoms): 15 to 655 s each on 16 vCPUs (AMD EPYC, Intel Xeon).", "r²SCAN+rVV10 single point on a slab in our DFT code, with a search for lower electronic states, 2 runs (66 to 68 atoms): 109 to 213 s each on 16 vCPUs (AMD EPYC).", "optB88-vdW single point on a slab in our DFT code, with a search for lower electronic states, 2 runs (66 to 68 atoms): 31 to 54 s each on 16 vCPUs (AMD EPYC).", "RPBE single point on a slab in our DFT code, with a search for lower electronic states, 2 runs (66 to 68 atoms): 29 to 61 s each on 16 vCPUs (AMD EPYC, Intel Xeon).", "searches for saddles and their ends with a learned potential, and not DFT (68 atoms): 17 s on one shared H100.", "rev-vdW-DF2 force constants of an adsorbate by finite differences in our DFT code (68 atoms): 113 s on 16 vCPUs (AMD EPYC)."]}